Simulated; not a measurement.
{"formula": "La2Fe3Ni", "space_group": "R-3m", "property": "altermagnetism and spin splitting", "method": {"name": "r²SCAN", "program": "dft", "known_error": "Its classing of a given order agreed with a second analysis for all 137 antiferromagnets in our tests, so it is as sure as the calculated order and structure."}, "notes": ["The remaining notes are on the crystal's structure and ground state.", "r²SCAN puts the magnetic metals Cr, Fe and Co too low in energy beside many of their compounds, so one that has been made can seem unstable, most of all where that element is among its competing phases.", "r²SCAN can give a metal moments that are too large, or that the real one lacks, and can choose the wrong order."], "values": {"is_altermagnet": false, "largest_spin_moment_within_a_sphere_μB": 2.71}, "structure": {"cell": {"a": 5.193, "c": 13.714}, "sites": [["La", "6c", 0, 0, 0.3763], ["Ni", "3a", 0, 0, 0], ["Fe", "9d", 0.5, 0, 0.5]], "relaxed_in": "r²SCAN", "starting_structure": "a guess, made by putting other elements into a known structure and scaling its cell"}, "ground_state": {"method": "r²SCAN", "program": "dft", "energy_above_hull_meV_per_atom": 238, "magnetic_order": "antiferromagnetic"}, "notes_on_the_results": {"notes": ["In the calculated order, spins are parallel out to 4.50 Å, and opposed in all of the Fe–Fe pairs at 4.81 Å and in none at 5.19 Å. The real crystal's pattern can be another.", "It isn't an altermagnet, since a translation takes one spin's atoms to the other's, which makes the two spins' bands the same at every k-point. None of the orders that were searched is one."]}}